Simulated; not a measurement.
{"fragment": "Ru(dmbd)(CO)", "formula": "RuC7H10O", "abbreviations": {"dmbd": "2,3-dimethylbutadiene, C6H10"}, "face": "CsCl-type RuSi(110)", "about": "Part of a network of reactions for the thermal atomic layer deposition of RuSi on itself. The slab was cut from the crystal at rev-vdW-DF2's lattice (a = 2.931 Å), and is 6.3 Å thick, with its lowest 50% of atoms held and Ru and Si outermost. In rev-vdW-DF2 it had the lowest surface energy of 8 endings of 5 low-index faces that aren't polar, each in its smallest cell, at chemical potentials midway between those of the film's equilibria with its two neighbouring solids. In rev-vdW-DF2's tests of this slab with Cl, CO and an adatom, a finer k-mesh than the energies' moved an energy of adsorption by up to 0.03 eV (1.5%), a wider cell (where the site was the same) by 0.02 eV (1.1%), and more held layers by 0.04 eV (2.2%), where the percentages are of those energies' mean size. The film is taken to be this form of the crystal, though it may grow in another, or be amorphous.", "method": "Plane-wave PAW DFT. rev-vdW-DF2 made the structures and vibrations, from starts that learned potentials proposed, and r²SCAN+rVV10, optB88-vdW and RPBE are single points on those structures. optB88-vdW is close kin to rev-vdW-DF2, so their agreement shows little, and RPBE has no dispersion, so it binds large fragments too weakly. A star marks what is adsorbed. Each fragment is alone in its cell on a clean face, where a film that grows is crowded and rough. Energies are electronic, with no zero-point energy unless they say so. The slab is Ru32Si32, with its lowest 32 atoms held, in a cell of 0.97 nm² by 25 Å, with a dipole correction. Its k-mesh is 2×2 shifted for structures and 3×3 for energies, which are extrapolated from a Gaussian smearing of 0.2 eV. Each energy had a search for lower electronic states. rev-vdW-DF2's also tested for a magnet, and the other methods have spin only where it found one. Free molecules and solids were relaxed in rev-vdW-DF2 too, in cells and meshes of their own, and each method has one cutoff for them and the slab. Atoms count as bonded within 1.22 times the sum of their covalent radii plus 0.1 Å, and hollows of different stacking aren't told apart. Wavenumbers are with the slab held still, so by the reduced mass the stretch of a bond to one of its atoms is too low, by up to about half where that atom is much the lighter.", "search": "The learned potential PET-MAD relaxed 112 starts, which were made by docking it at random sites. It then tried 96 changes to the lowest. Another learned potential relaxed 144 more starts. DFT relaxed 5 of the proposed structures.", "known_errors": ["Against 9 binding energies of H, O and small molecules on Ru, Rh and Ir, derived from measurements, the mean absolute error was 0.33 eV (29% of the mean size) in rev-vdW-DF2, 0.49 (43%) in r²SCAN+rVV10, 0.33 (29%) in optB88-vdW and 0.29 (25%) in RPBE. In rev-vdW-DF2, all of them were too strong. RPBE's error is mostly that of NH₃ and two alkanes, which it binds too weakly or not at all. In rev-vdW-DF2, 7 differences between them of over 0.2 eV (0.61 on average) were 25% off, and 100% had the right sign. So rev-vdW-DF2 missed our pass mark (0.2 eV and 25%, with differences under 50% off and 85% right in sign). Trends between faces are barely tested. No measured case had a halogen, a precursor or a large ligand, or was on Mo or a compound.", "In all 26 whole reactions that were checked against tabulated enthalpies (of metal halides, carbonyls and RuO₄), all four methods put the way from the gaseous precursor to the film too far uphill, by a mean 1.6 to 1.9 eV a molecule (47% to 57% of the mean size). Their spread doesn't show this error, and how it's shared among the steps is unknown.", "A random 75 early fragments were searched again, about three times as hard and from another seed. In rev-vdW-DF2 that found a state over 0.1 eV lower (3% of a mean formation energy) in 6 of them, by at most 0.8 eV. The larger ones among them had had about 50 to 65 starts on PET-MAD, where later ones have 112."], "formation_energy_eV": {"reaction": "Ru(solid) + 7 CH4(g) + H2O(g) → Ru(dmbd)(CO)* + 10 H2(g)", "rev-vdW-DF2": 5.86, "r²SCAN+rVV10": 6.55, "optB88-vdW": 5.73, "RPBE": 7.92, "range": "2.19 eV, 34% of their mean size (0.82 eV without RPBE)", "signs": "agree"}, "in_rev-vdW-DF2": {"bonded": "Ru to 2 Ru and 2 Si; C to 1 Ru", "bonds_to_the_slab_Å": {"Ru1–Si(s)": [2.44, 2.45], "Ru1–Ru(s)": [2.67, 3.09], "C18–Ru(s)": [2.06]}, "own_bonds_Å": {"Ru1–C2": 2.19, "Ru1–C5": 2.21, "C2–C5": 1.43, "C5–C6": 1.5, "Ru1–C10": 2.21, "C5–C10": 1.44, "Ru1–C11": 2.18, "C10–C11": 1.43, "C10–C14": 1.5, "Ru1–C18": 2.02, "C18–O19": 1.19}, "bader_charge_e": -0.26, "bader_charges_e": {"Ru1": 0.21, "C2": -0.14, "C5": -0.06, "C6": 0.03, "C10": -0.06, "C11": -0.13, "C14": 0.03, "C18": 0.71, "O19": -1.12}, "work_function_eV": {"clean": 5.14, "with_it": 4.19}, "d_band_centre_of_the_bonded_atoms_when_clean_eV": -1.33, "largest_move_of_a_slab_atom_Å": 0.2, "wavenumbers_cm-1": "52 53 63 81 117 122 131 150 156 197 217 253 317 352 364 409 416 434 439 449 493 495 578 715 748 756 894 923 925 976 979 989 1010 1014 1167 1261 1325 1362 1365 1391 1419 1429 1450 1454 1455 1462 1768 2934 2936 3001 3004 3015 3018 3043 3049 3088 3089", "poses_and_their_eV_above_it_on_the_structures_mesh": [["Ru to 2 Ru and 2 Si; C to 1 Ru", 0.0], ["Ru to 2 Ru and 2 Si; C to 1 Ru", 0.09], ["Ru to 2 Ru and 2 Si; C to 1 Ru (×2)", 0.2], ["Ru to 2 Ru and 2 Si; C to 1 Ru (×2)", 0.4]], "structure_Å": "Ru1 0.00 0.00 1.86; C2 0.29 -1.82 3.03; H3 1.34 -2.10 2.93; H4 -0.40 -2.66 2.88; C5 -0.13 -0.79 3.92; C6 -1.39 -0.92 4.73; H7 -1.13 -1.26 5.75; H8 -2.05 -1.68 4.28; H9 -1.94 0.02 4.82; C10 0.67 0.40 3.93; C11 1.79 0.41 3.03; H12 2.45 -0.46 2.94; H13 2.31 1.36 2.89; C14 0.34 1.62 4.74; H15 0.77 2.52 4.29; H16 0.77 1.51 5.75; H17 -0.74 1.77 4.86; C18 -1.65 1.15 2.07; O19 -2.31 1.60 2.94; Si(s) -0.63 -1.47 0.00; Si(s) 1.17 1.08 0.00; Ru(s) -1.58 1.11 0.01; Ru(s) 1.91 -1.36 -0.16"}, "run_times": ["a search for a fragment's poses with the learned potential PET-MAD (83 atoms): 517 s on 16 vCPUs (AMD EPYC).", "relaxations with a learned potential, and not DFT (83 atoms): 28 s on one shared H100.", "rev-vdW-DF2 relaxation of a slab, 6 runs (64 to 83 atoms): 22 to 372 s each on 16 vCPUs (AMD EPYC).", "rev-vdW-DF2 single point on a slab, with a search for lower electronic states, 3 runs (64 to 83 atoms): 13 to 176 s each on 16 vCPUs (AMD EPYC).", "r²SCAN+rVV10 single point on a slab, with a search for lower electronic states, 2 runs (64 to 83 atoms): 79 to 224 s each on 16 vCPUs (AMD EPYC, Intel Xeon).", "optB88-vdW single point on a slab, with a search for lower electronic states, 2 runs (64 to 83 atoms): 22 to 49 s each on 16 vCPUs (AMD EPYC).", "RPBE single point on a slab, with a search for lower electronic states, 2 runs (64 to 83 atoms): 19 to 23 s each on 16 vCPUs (AMD EPYC).", "rev-vdW-DF2 force constants of an adsorbate by finite differences in the DFT code, 4 runs (83 atoms): 283 to 1,489 s each on 16 vCPUs (AMD EPYC, Intel Xeon)."]}